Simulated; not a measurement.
{"formula": "Ti2CN", "space_group": "P4/mmm", "property": "vacancy", "of": {"defect": "C vacancy", "charge": 0}, "method": {"name": "r²SCAN supercell, relaxed in a fixed cell", "program": "dft", "known_error": "In 25 pure metals the vacancy's energy was 0.3 eV from the measured one on average and up to 1.1 eV off; no alloy or metallic compound was checked, and of magnetic compounds only two oxides, whose O vacancies were 0.3 and 0.9 eV too high."}, "notes": ["It is in a supercell of 72 atoms that repeats every 9.6 Å.", "In the compound the chemical potential of C is at most its element's, and wherever it is lower, the vacancy costs less by as much."], "caution": "The crystal's structure or ground state is in some doubt; see the notes after the results.", "values": {"formation_energy_with_its_atom_put_in_its_element_eV": 0.8, "the_same_with_no_atom_moved_eV": 1.44, "element_as": "graphite (space group P6_3/mmc)", "change_of_net_moment_muB": 0.0}, "structure": {"cell": {"a": 3.025, "c": 4.275}, "sites": [["Ti", "1a", 0, 0, 0], ["Ti", "1d", 0.5, 0.5, 0.5], ["C", "1b", 0, 0, 0.5], ["N", "1c", 0.5, 0.5, 0]], "relaxed_in": "r²SCAN", "starting_structure": "an ordered model of a disordered alloy, made by putting other elements into a structure from the Materials Project or the Crystallography Open Database and relaxing it with the learned potential PET-OMat"}, "ground_state": {"method": "r²SCAN", "program": "dft", "energy_above_hull_meV_per_atom": 6, "magnetic_order": "none"}, "notes_on_the_results": {"notes": ["Relaxing moves the nearest atoms: 6 Ti by 0.10 Å outwards on average.", "A learned potential (PET-OMat) gave DFT its first guess, and found no other low minimum by pushing the atoms around this vacancy.", "The remaining notes are on the crystal's structure and ground state.", "The crystal lies 6 meV per atom above another structure of this formula, one from our own calculations in space group I4_1/amd."]}, "run_times": {"this_property": ["The learned potential PET-OMat, relaxations of a supercell with a vacancy (71 atoms, 1 defect position): 28 s on 16 vCPUs (AMD EPYC).", "r²SCAN relaxation in a fixed cell, 2 runs (3×3×3 k-mesh, 4 steps): 26 s (71 atoms) and 40 s (72 atoms) on 16 vCPUs (AMD EPYC).", "r²SCAN single point, 5 runs: from 10 s (4 atoms, 3,888 k-points) to 2.4 min (71 atoms, 6×6×6 k-mesh) on 16 vCPUs (AMD EPYC), summing to 4.4 min.", "r²SCAN single point (4 atoms, 486 k-points): 10 s on 4 vCPUs (AMD EPYC).", "Together these used 96 vCPU-minutes.", "Its runs, timed or not, include those on the perfect crystal, but not any shared ones behind its element's energy."]}}